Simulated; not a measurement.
{"formula": "MgGa6Al3", "space_group": "P2_1/m", "property": "plasma frequency and Fermi velocity", "method": {"name": "r²SCAN", "program": "The DFT code and BoltzTraP2 26.3.1", "known_error": "In our tests on 28 metals, its plasma frequencies missed the measured ones by 13% in the median and were mostly too high, most of all in the magnets Fe and FeSn, at 1.7 and 2.6 times the measured."}, "notes": ["BoltzTraP2 interpolated the bands from 9361 irreducible k-points. The sums over the Fermi surface are at 300 K, without spin–orbit coupling. The plasma frequency is Drude's, unscreened. All electrons are taken to have one mean free path λ, which isn't calculated. Correlations that make electrons heavier are left out."], "caution": "Some of these results are doubtful; see the notes after them.", "structure": {"cell": {"a": 9.37, "b": 4.047, "c": 9.076, "beta": 92.18}, "sites": [["Mg", "2e", 0.1101, 0.25, 0.4448], ["Ga", "2e", 0.0029, 0.25, 0.7608], ["Ga", "2e", 0.2057, 0.25, 0.1442], ["Ga", "2e", 0.3991, 0.25, 0.5576], ["Ga", "2e", 0.5969, 0.25, 0.951], ["Ga", "2e", 0.6846, 0.25, 0.6533], ["Ga", "2e", 0.8026, 0.25, 0.3361], ["Al", "2e", 0.2975, 0.25, 0.8547], ["Al", "2e", 0.5083, 0.25, 0.2456], ["Al", "2e", 0.9002, 0.25, 0.0459]], "relaxed_in": "r²SCAN", "starting_structure": "a calculated one from the Alexandria database"}, "values": {"plasma_frequency_eV": 7.81, "rms_fermi_velocity_1e5_m_per_s": 10.5, "resistivity_times_mean_free_path_1e-16_ohm_m2": 9.07, "lowest_plasma_frequency_eV": 7.36, "highest_plasma_frequency_eV": 8.21, "resistivity_times_mean_free_path_along_best_axis_1e-16_ohm_m2": 8.18, "resistivity_times_mean_free_path_along_worst_axis_1e-16_ohm_m2": 10.0}, "ground_state": {"method": "r²SCAN", "program": "dft", "energy_above_hull_meV_per_atom": 103, "magnetic_order": "none"}, "notes_on_the_results": {"notes": ["The plasma frequency is 8.21 eV along b, 7.85 at 14° from a and 7.36 at 14° from the normal to the ab plane, with a root mean square of 7.81. On their own k-mesh, these sums have 0.36 states per eV and atom at the Fermi level.", "The resistivity times λ is 8.18 × 10⁻¹⁶ Ω m² along b, 9.17 at 20° from [10−1] and 10.0 at 22° from [101], with a harmonic mean of 9.07.", "These figures aren't quite converged: between the two densest k-meshes that were used, the lowest, the middle and the highest plasma frequency differ by 0.29, 0.53 and 0.45 eV, and their root mean square by 5%."]}, "run_times": {"this_property": ["r²SCAN single point with band energies, 20 runs (20 atoms, 126 k-points): from 13 s (bands at 174 k-points) to 2.9 min (bands at 1,171 k-points) on 16 vCPUs, summing to 25 min.", "BoltzTraP2, band interpolation and Boltzmann transport, 4 runs (20 atoms): from 7 s (14 bands, 65 irreducible k-points) to 32 s (15 bands, 1,219 irreducible k-points) on 4 vCPUs (AMD EPYC), summing to 77 s.", "BoltzTraP2, band interpolation and Boltzmann transport, 2 runs (20 atoms, 15 bands): 51 s (3,376 irreducible k-points) and 4.2 min (9,361 irreducible k-points) on 32 vCPUs.", "Together these used 9.4 vCPU-hours."]}}